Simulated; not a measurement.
{"material": "Fd-3m HfW₂(100) on Cmcm ZrSi₂(010)", "family": "joints between two conductors", "design": {"substrate": "ZrSi2", "film": "HfW2", "fit": 1}, "method": "One abrupt interface between two stoichiometric slabs in vacuum, at 0 K, with the film strained to the substrate. Indices are on the axes of each space group's standard setting. Each crystal was relaxed beforehand in r²SCAN+rVV10 in VASP. The learned potential PET-MAD ranked its faces and endings, and with D3 chose the arrangement, and but for magnetic metals and some other magnets set the film's thinning and inner displacements and each slab's far face, which DFT holds as they are. r²SCAN+rVV10 in our DFT code (PAW, 480 eV, dipole correction) relaxed up to 6 Å on each side of the interface, and the same atoms of each slab alone, for up to three pairs of endings. The values are those of the pair with the highest work of separation less the cost of its two cuts, which is the potential's less what the bare slabs gain in DFT.", "check_against_measurements": {"summary": "The works were compared with published values for 30 pairs. The 6 pairs of solid elements, whose values rest on estimated surface energies, were 0.27 J/m² off (root mean square), but the 24 of a metal on a carbide, nitride or boride, mostly measured as liquid drops and then raised by 28% (the median by which the solid metals' calculated surface energies exceed their liquids' measured surface tensions), were 1.3 J/m² too high on average, and their differences hardly beat predicting none (1.15 against 1.26 J/m²). The work functions of 41 faces, nearly all of elements, were 0.31 eV off, and 0.11 eV too low on average. Works between other compounds, and the distance, are unchecked. About a fifth of the library was added after this comparison: most of its magnets, ordered alloys and semimetals, every crystal of over 24 atoms, and those with Pr, Nd or a noble gas.", "properties": {"work of separation": {"bar": "missed, with an error in a change of 1.18 J/m², against a bar of 0.45 and 1.44 for predicting no change", "least_change_taken_as_resolved": "1.45 J/m²"}, "contact potential": {"bar": "missed, with an error in a change of 0.41 eV, against a bar of 0.30 and 0.82 for predicting no change", "least_change_taken_as_resolved": "0.45 eV"}}}, "warnings": ["Nothing tests how far the two crystals would react in time, or whether this interface could be grown. Other faces, endings or oxygen contents can give very different values."], "substrate": {"formula": "ZrSi2", "space_group": "Cmcm", "lattice_lengths_A": [3.682, 14.811, 3.664], "face": "(010)", "cells_in_the_ending": 1, "outer_planes_before_relaxing": "Si₂, Zr at 2.1 Å, Si at 2.9 Å", "on_the_relaxed_bare_face": "each element's outermost atom lies at a depth of 0.0 Å for Si and 2.2 Å for Zr", "bare_work_function_eV": 5.46}, "film": {"formula": "HfW2", "space_group": "Fd-3m", "lattice_lengths_A": [7.558, 7.558, 7.558], "face": "(100)", "cells_in_the_ending": 1, "outer_planes_before_relaxing": "W₂, Hf at 0.9 Å, W₂ at 1.9 Å, Hf at 2.8 Å", "on_the_relaxed_bare_face": "each element's outermost atom lies at a depth of 0.0 Å for W and 0.9 Å for Hf", "note": "The lattice lengths are the unstrained crystal's, and the bare levels the strained film's.", "bare_work_function_eV": 4.23}, "fit": "1 cell of HfW₂(100) on 2 of ZrSi₂(010), with [01-1] along [101], in 27.0 Å² and 45 atoms; the film is strained by −2.6% and −3.0% in the plane and +2.7% along its normal", "values": {"work_of_separation_J_per_m2": 5.45, "shortest_distance_across_A": 2.56, "contact_potential_eV": -1.24}, "standard_errors": {"work_of_separation_J_per_m2": 0.27, "contact_potential_eV": 0.61, "shortest_distance_across_A": 0.06}, "definitions": {"work_of_separation_J_per_m2": "The energy to part the interface into two relaxed slabs, with the film still strained.", "shortest_distance_across_A": "The shortest distance between an atom of the substrate and one of the film.", "contact_potential_eV": "The film's work function less the substrate's, on the bare faces that join.", "standard_errors": "Rough allowances for tied endings, a field in a slab, charge in r²SCAN's bands or a semimetal's gap on the k-mesh. They aren't statistical, and leave out the method's own error."}, "search": ["the learned potential PET-MAD, with D3's dispersion, relaxed 48 placings of 6 pairs of endings, and has a work of separation of 5.28 J/m² for this one", "ZrSi₂ ends, before relaxing and in one cell of its face, in Si₂, Zr at 2.1 Å, Si at 2.9 Å", "HfW₂ ends, before relaxing and in one cell of its face, in W₂, Hf at 0.9 Å, W₂ at 1.9 Å, Hf at 2.8 Å"], "other_endings": ["in the same DFT with HfW₂ ending in Hf, W₂ at 0.9 Å, Hf at 1.9 Å, W₂ at 2.8 Å, which ranks 0.23 J/m² behind: contact potential −1.43 eV and work of separation 5.22 J/m², with a bare work function of 4.04 eV for HfW₂ and W–Si nearest across (its joined cell's furthest atom, of Si, moved 2.30 Å; less sure, for a rearranged joined cell)", "in the same DFT with ZrSi₂ ending in Si, Zr at 0.8 Å, Si₂ at 2.9 Å, which ranks 0.42 J/m² behind: contact potential −0.02 eV and work of separation 4.92 J/m², with a bare work function of 4.25 eV for ZrSi₂ and W–Si nearest across (its joined cell's furthest atom, of Si, moved 1.65 Å; less sure, for a rearranged joined cell)", "another pair of endings ties with the first, in this ranking or in the potential's alone, so its values could have come first"], "bonding": "shortest distance across 2.56 Å (W–Si, the film's atom first); contacts within 1.17 times their covalent radii and 0.7 Å of both atoms' shortest: W–Si 29.7 per nm² at 2.56–2.60 Å, Hf–Si 7.4 per nm² at 2.95 Å", "structure": {"cell_A": [[3.664, 3.682, 0.0], [-3.664, 3.682, 0.0], [0.0, 0.0, 40.32]], "symbols": "Zr Si Si Zr Si Si Zr Si Si Zr Si Si Zr Si Si Zr Si Si Zr Si Si Zr Si Si Hf W W Hf W W Hf W W Hf W W Hf W W Hf W W Hf W W", "substrate_atoms": 24, "positions_from_the_learned_potential_A": [[-0.92, 3.68, 6.91], [0.91, 1.84, 7.25], [-0.92, 5.52, 8.94], [-2.75, 3.68, 9.85], [0.92, 1.84, 11.96], [-0.92, 3.68, 11.96], [-0.92, 5.52, 14.1], [-2.75, 3.68, 14.89], [2.75, 3.69, 16.44], [0.92, 1.85, 17.25], [0.86, 3.8, 19.35], [-0.8, 5.48, 19.35], [2.74, 3.68, 6.91], [0.91, 5.52, 7.25], [-0.92, 1.84, 8.94], [0.91, 3.68, 9.85], [0.92, 5.52, 11.96], [2.75, 3.68, 11.96], [-0.92, 1.84, 14.1], [0.92, 3.68, 14.89], [-0.92, 3.68, 16.41], [0.92, 5.52, 17.17], [-2.72, 3.57, 19.31], [-1.04, 1.88, 19.32], [-0.01, 0.92, 33.41], [0.9, 5.51, 32.68], [-0.91, 3.68, 32.69], [1.82, 2.76, 31.67], [-2.75, 3.67, 30.74], [-0.93, 1.84, 30.74], [-0.01, 4.6, 29.77], [0.91, 1.84, 28.8], [2.74, 3.68, 28.8], [-1.84, 2.75, 27.83], [0.91, 3.67, 26.86], [-0.93, 5.52, 26.86], [-0.01, 0.91, 25.9], [0.9, 5.51, 24.93], [-0.92, 3.68, 24.92], [1.83, 2.76, 23.95], [-2.75, 3.68, 23.0], [-0.92, 1.84, 23.0], [-0.02, 4.58, 22.02], [0.9, 1.82, 20.94], [2.72, 3.66, 21.07]], "relaxed_positions_A": [[-0.92, 3.68, 6.91], [0.91, 1.84, 7.25], [-0.92, 5.52, 8.94], [-2.75, 3.68, 9.85], [0.92, 1.84, 11.96], [-0.92, 3.68, 11.96], [-0.92, 5.52, 14.1], [-2.75, 3.68, 14.89], [2.75, 3.68, 16.45], [0.92, 1.84, 17.25], [0.88, 3.8, 19.41], [-0.79, 5.48, 19.41], [2.74, 3.68, 6.91], [0.91, 5.52, 7.25], [-0.92, 1.84, 8.94], [0.91, 3.68, 9.85], [0.92, 5.52, 11.96], [2.75, 3.68, 11.96], [-0.92, 1.84, 14.1], [0.92, 3.68, 14.89], [-0.92, 3.69, 16.43], [0.92, 5.52, 17.19], [-2.7, 3.61, 19.34], [-0.99, 1.87, 19.34], [0.02, 0.93, 33.5], [0.93, 5.52, 32.78], [-0.89, 3.7, 32.78], [1.85, 2.77, 31.76], [-2.73, 3.69, 30.84], [-0.91, 1.85, 30.83], [0.01, 4.61, 29.86], [0.93, 1.85, 28.89], [2.76, 3.69, 28.89], [-1.82, 2.77, 27.92], [0.93, 3.69, 26.95], [-0.9, 5.53, 26.95], [0.01, 0.93, 25.98], [0.92, 5.53, 25.01], [-0.9, 3.69, 25.01], [1.84, 2.77, 24.03], [-2.73, 3.69, 23.07], [-0.9, 1.85, 23.07], [-0.0, 4.6, 22.11], [0.92, 1.84, 21.06], [2.75, 3.68, 21.14]], "largest_force_eV_per_A": 0.062}, "run_times": ["structure search with the learned potential PET-MAD and D3 (45 atoms): 120 s on 16 vCPUs (AMD EPYC).", "r²SCAN+rVV10 relaxation of a slab in our DFT code, 7 runs (21 to 45 atoms): 27 to 226 s each on 16 vCPUs (AMD EPYC, Intel Xeon).", "r²SCAN+rVV10 single point of a slab in our DFT code, 7 runs (21 to 45 atoms): 10 to 188 s each on 16 vCPUs (AMD EPYC, Intel Xeon)."]}